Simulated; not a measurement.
{"formula": "SrFe(AsO4)2", "space_group": "C2/m", "property": "Bader charges", "method": {"name": "r²SCAN+U (U = 2.5 eV on Fe), with Bader's analysis of the density", "program": "our DFT code", "known_error": "In our tests on over 100 crystals, our DFT code's and VASP's mean charges of an element differed by 0.01 e in the median, and by about 0.3 e at most, in perchlorates, where our DFT code's match a calculation with all the electrons."}, "notes": ["Sites are numbered by element in the order of the structure's list, and are given only where an element's atoms differ by 0.05 e or more.", "A Bader charge is not an oxidation state: in a salt it's usually smaller, and in an alloy it also counts how the atoms share the space.", "Our own script averages the atoms' charges, and gives any maximum of the density on a bond between two like atoms of a non-metal or metalloid to those atoms.", "The remaining notes are on the crystal's structure and ground state.", "In our tests on oxides, the gap in r²SCAN with a U missed measured ones by 0.5 eV on average, and was about as often too wide as too narrow.", "r²SCAN+U can choose the wrong magnetic order, or give one to a crystal that really has none."], "values": {"mean_charges_e": {"Sr": 1.72, "Fe": 2.06, "As": 2.83, "O": -1.18}, "charges_of_unlike_sites_e": {"O1": -1.06, "O2": -1.23, "O3": -1.21}, "mean_basin_volumes_Å3": {"Sr": 17.7, "Fe": 6.8, "As": 7.8, "O": 14.9}}, "structure": {"cell": {"a": 7.859, "b": 5.463, "c": 7.475, "beta": 95.24}, "sites": [["Sr", "2a", 0, 0, 0], ["Fe", "2c", 0, 0, 0.5], ["As", "4i", 0.3756, 0, 0.7147], ["O", "4i", 0.2323, 0, 0.5273], ["O", "4i", 0.3059, 0, 0.917], ["O", "8j", 0.0031, 0.2452, 0.3021]], "relaxed_in": "r²SCAN+U (U = 2.5 eV on Fe)", "starting_structure": "a guess, made by putting other elements into a structure that a learned potential had relaxed, and scaling its cell"}, "ground_state": {"method": "r²SCAN+U", "program": "our DFT code", "energy_above_hull_meV_per_atom": 92, "magnetic_order": "antiferromagnetic"}, "run_times": {"this_property": ["Our DFT code, r²SCAN+U single point with Bader charges (24 atoms, 128 k-points, spin-polarised): 61 s on 16 vCPUs (AMD EPYC)."]}}